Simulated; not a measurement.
{"formula": "Y2Pt4InGe3", "space_group": "P-4m2", "property": "relaxed structure and formation energy", "method": {"name": "r²SCAN", "program": "our DFT code", "known_error": "On alloys and other crystals with few anions or none in our tests, it missed measured formation enthalpies by 0.05 eV per atom and volumes by 1.5% on average. Its competing phases and elements may have used any of our builds. Put on one zero, their energies agreed within 0.13 meV per atom in nine of ten, but about one magnetic run in fifty ended in another state."}, "notes": ["A learned potential took the relaxation's first steps, and DFT finished it. No distortion of lower symmetry was looked for, except any that an order of spins or orbitals brings, so the crystal may be unstable against one.", "The values with spin–orbit coupling rest on a further run, with no atom moved. All the others leave it out. In our tests on six compounds, our DFT code and VASP differed by 0.01 eV per atom on average in the coupling's effect on the formation energy.", "The hull is built from a list of measured and predicted phases of these elements, in the same method. Most of those were relaxed by a learned potential and then loosely by DFT, which in a few left the potential's cell as it was.", "In our tests the cohesive energies of 22 transition metals missed by 0.4 eV per atom on average, and a compound carries its elements' errors in proportion.", "The states at the Fermi level are averaged over about 0.1 eV.", "A label such as Pt1 counts that element's sites, in the structure's order.", "The formation energy is relative to hcp Y (ferromagnetic in r²SCAN, unlike the real metal; the moments lower that metal by about 40 meV per Y atom), fcc Pt, tetragonal In and diamond Ge.", "Our list of phases has no other structure of this formula, so none was compared."], "structure": {"cell": {"a": 4.165, "c": 10.967}, "sites": [["Y", "2g", 0, 0.5, 0.2374], ["Pt", "1a", 0, 0, 0], ["Pt", "1b", 0.5, 0.5, 0], ["Pt", "2g", 0, 0.5, 0.6517], ["In", "1c", 0.5, 0.5, 0.5], ["Ge", "1d", 0, 0, 0.5], ["Ge", "2g", 0, 0.5, 0.8698]], "relaxed_in": "r²SCAN", "before_relaxation": {"source": "a calculated one from the Alexandria database", "space_group": "P-4m2", "cell": {"a": 4.226, "c": 10.936}, "sites": [["Y", "2g", 0, 0.5, 0.2377], ["Pt", "1a", 0, 0, 0], ["Pt", "1b", 0.5, 0.5, 0], ["Pt", "2g", 0, 0.5, 0.6517], ["In", "1c", 0.5, 0.5, 0.5], ["Ge", "1d", 0, 0, 0.5], ["Ge", "2g", 0, 0.5, 0.8714]]}}, "values": {"formation_energy_eV_per_atom": -0.918, "energy_above_hull_meV_per_atom": 60, "cohesive_energy_eV_per_atom": 5.42, "band_gap_eV": 0.0, "states_at_fermi_level_per_eV_per_atom": 0.53, "unenhanced_sommerfeld_coefficient_mJ_per_K2_per_mol_of_atoms": 1.24, "density_g_per_cm3": 11.27, "volume_Å3_per_atom": 19.02, "magnetic_order": "none", "formation_energy_with_spin_orbit_eV_per_atom": -0.901, "band_gap_with_spin_orbit_eV": 0.0, "states_at_fermi_level_with_spin_orbit_per_eV_per_atom": 0.53, "dimensions_of_bonding": 3, "is_polar": false, "nearest_neighbours_Å": {"Pt–Ge": 2.39, "Pt–In": 2.67, "Y–Ge": 3.17}, "neighbours": {"Y": "6 Ge (4 at 3.17 and 2 at 3.55 Å), 8 Pt (4 at 3.19 and 4 at 3.33 Å) and 2 In at 3.55 Å [1 more Ge at 4.03 Å]", "Pt1 and Pt2": "4 Ge at 2.53 Å, 4 Pt at 2.94 Å and 4 Y at 3.33 Å", "Pt3": "3 Ge (1 at 2.39 and 2 at 2.67 Å), 2 In at 2.67 Å and 4 Y at 3.19 Å", "In": "4 Pt at 2.67 Å, 4 Ge at 2.94 Å and 4 Y at 3.55 Å [distorted cuboctahedron]", "Ge1": "4 Pt at 2.67 Å, 4 In at 2.94 Å and 4 Y at 3.55 Å [distorted cuboctahedron]", "Ge2": "5 Pt (1 at 2.39 and 4 at 2.53 Å) and 4 Y at 3.17 Å"}, "lowest_mixture_of_other_formulas": [{"formula": "YPtGe", "space_group": "Pmmn", "share_of_atoms": 0.45, "formation_energy_eV_per_atom": -1.237, "structure_is_by_analogy": true}, {"formula": "Pt3In2Ge", "space_group": "Cmcm", "share_of_atoms": 0.3, "formation_energy_eV_per_atom": -0.612, "structure_is_by_analogy": true}, {"formula": "YPt2Ge2", "space_group": "P2_1/c", "share_of_atoms": 0.25, "formation_energy_eV_per_atom": -0.951, "structure_is_by_analogy": true}], "energy_above_that_mixture_meV_per_atom": 60}, "notes_on_the_results": {"notes": ["No lower state came from starting with parallel or opposed spins."]}, "run_times": {"relaxation_and_ground_state": ["The learned potential PET-MAD, first guess at the structure, which DFT may not use (10 atoms): 9 s on 4 vCPUs (Intel Xeon).", "Our DFT code, r²SCAN single point, 9 runs (10 atoms): from 13 s (256 k-points, light settings) to 28 s (196 k-points, spin-polarised, light settings) on 4 vCPUs (AMD EPYC), summing to 3.0 min.", "Our DFT code, r²SCAN single point, 3 runs (20 atoms, spin-polarised, light settings): from 18 s (98 k-points) to 22 s (108 k-points) on 16 vCPUs (AMD EPYC), summing to 61 s.", "Our DFT code, r²SCAN relaxation (10 atoms, 196 k-points, 6 steps): 37 s on 4 vCPUs (AMD EPYC).", "Our DFT code, r²SCAN relaxation (10 atoms, 432 k-points, 6 steps): 17 s on 16 vCPUs (AMD EPYC).", "Our DFT code, r²SCAN single point with band energies (10 atoms, 256 k-points, bands at 115 k-points): 10 s on 16 vCPUs (AMD EPYC).", "Our DFT code, r²SCAN single point with density of states (10 atoms, 147 k-points, 1,176-point k-mesh for the density of states): 35 s on 4 vCPUs (AMD EPYC).", "Our DFT code, r²SCAN+SOC single point with density of states (10 atoms, 147 k-points, 1,176-point k-mesh for the density of states): 36 s on 16 vCPUs (AMD EPYC).", "Together these used 51 vCPU-minutes."]}}